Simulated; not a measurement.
{"material": "amorphous SiO₂/largely crystalline HfO₂ with an oxide layer of 75% Zr and 25% Ge", "family": "dipole layers between amorphous silica and largely crystalline hafnia", "design": {"dopant": "Zr", "codopant": "Ge", "share": 25}, "added_cations_1e14_per_cm2": {"Ge": 1.81, "Zr": 5.44}, "method": "Learned potentials made this structure. NEP89 quenched the two films, and PET-MAD relaxed them, and then, with every mass set to 25 u, melted the middle of the stack at 5000 K, held it at 3200 K for 4.5 ps, cooled it to 1400 K in 9 ps and then to 100 K, and relaxed it. r²SCAN at 500 eV (PAW, Γ point, dipole correction) then relaxed it for up to 12 steps, towards 0.12 eV/Å. Atoms tagged 0 stayed where the potentials put them, and those tagged 2 moved as one body. The undoped stacks' and crystalline oxides' values were calculated beforehand in the DFT code, with the same PAW files. A threshold shift is the vacuum step of a blank, which is the same stack with a layer of HfO₂, less this stack's.", "check_against_measurements": "This method missed its check: for six elements, differences between mean shifts were 0.32 V off, where 0.25 was allowed and predicting no change gives 0.44. That supports a large change's direction, and not its size. The other quantities are unchecked. No measured shift was compared for Ge. No measured shift was compared for Zr.", "limits": "There is no silicon channel, gate metal or fixed charge, and the layer was put at the interface by hand. The potentials have no explicit long-range electrostatics. PET-MAD's energies favour large dipoles more than r²SCAN's do, so it probably exaggerates differences between layers. The slab's free faces can set its gap. The melt's height is fixed by an assumed volume for each oxide, which the added thickness mostly repeats.", "note": "This is one small glass. Its step scatters from glass to glass by 0.6 to 1.2 V, depending on the layer, so only the mean of many is a prediction. A state's shares are as the DFT code divides it among the atoms, and another division would give other shares.", "zero_of_the_shifts": "The blank only adds HfO₂ to HfO₂, which should shift nothing, yet its vacuum step lies 0.26 ± 0.05 V from that of the stack with no layer, for an unknown cause. So the zero of these shifts is unsure by about that much, and those from the blank were mostly more negative than the measured ones. This layer's mean shift is negative from the blank and positive from the stack with no layer, so the calculation doesn't show which way it moves a threshold.", "threshold_shift_of_all_cells_V": {"mean": -0.097, "standard_error": 0.07, "cells": 127, "mean_from_the_stack_with_no_layer": 0.168}, "r2SCAN": {"vacuum_step_hafnia_less_silica_eV": -1.31, "slab_gap_eV": 3.945, "highest_filled_state_shares": {"Si": 0.0, "O": 0.96, "Hf": 0.03, "Zr": 0.01, "Ge": 0.0}, "lowest_empty_state_shares": {"Si": 0.01, "O": 0.32, "Hf": 0.1, "Zr": 0.57, "Ge": 0.0}, "threshold_shift_V": -0.665, "largest_force_left_eV_per_angstrom": 0.099, "dopants": {"Ge": {"effective_coordination_number": 4.19, "oxygen_bond_angstrom": 1.788, "share_of_its_oxygens_on_Si": 0.0, "share_of_its_oxygens_on_Hf": 0.5}, "Zr": {"effective_coordination_number": 5.2, "oxygen_bond_angstrom": 2.07, "share_of_its_oxygens_on_Si": 0.23, "share_of_its_oxygens_on_Hf": 0.5}}, "Si_O_Si_bridges": 44, "oxygens_on_one_Si": 8, "O_O_bonds": 0}, "structure_from_the_learned_potentials": {"cell_angstrom": [10.5, 10.5, 29.0], "elements": "Si Si O O O Si O Si Si O O Si O O Si O O O O O O Si O O Si Si Si Si O O O Si O O O O Si O Si O O O O O Si O O O Si O O Si O Si O O Si O O O Si O Si O O O O O Si O Si O O O O Hf O Hf O Hf O O Hf O Hf Hf O O Hf O O O Hf O Hf O Hf O O O Hf O Hf O Hf Hf O Hf O O O O O O O O O O O O Hf O O O O Hf Hf O O Hf O O O Hf Hf Hf O Hf O O Hf O O O O O Zr Ge O Zr Ge O Zr Zr O O O O O O O O O Zr O Zr O O", "tags": "011011000100011110110110101111011001110111111100100100111010000011000100212111112222122221121212211111221112212111212121221212121222212221112211111111111111111111111111", "positions_angstrom": [[5.265, 9.789, 6.206], [7.634, 5.705, 9.313], [1.143, 6.482, 13.403], [4.364, 3.748, 6.611], [8.645, 4.991, 10.38], [1.219, 4.968, 12.87], [2.082, 4.79, 7.262], [4.171, 7.804, 8.22], [0.012, 1.104, 6.933], [4.073, 1.978, 14.602], [4.382, 6.175, 7.939], [0.307, 8.926, 5.942], [2.952, 1.602, 7.416], [2.562, 8.143, 16.445], [9.167, 9.081, 11.186], [10.263, 1.534, 13.596], [7.662, 3.407, 13.445], [5.263, 8.869, 7.584], [9.989, 2.661, 11.019], [9.387, 0.177, 11.351], [6.665, 4.502, 8.732], [3.841, 8.498, 11.332], [1.789, 2.927, 9.176], [0.81, 10.486, 6.045], [10.329, 1.345, 11.989], [8.231, 9.89, 6.178], [1.154, 7.976, 12.813], [6.701, 7.473, 11.731], [5.135, 7.854, 12.029], [1.362, 0.792, 11.766], [0.596, 0.721, 8.431], [6.568, 2.758, 12.469], [2.817, 4.511, 12.617], [3.448, 6.298, 5.57], [4.139, 8.991, 5.28], [7.617, 8.805, 11.56], [2.892, 0.748, 11.329], [6.674, 2.915, 10.856], [2.056, 1.378, 8.749], [2.379, 7.967, 11.744], [9.394, 8.4, 9.724], [1.398, 8.923, 14.074], [6.758, 6.678, 10.292], [6.241, 1.253, 12.839], [10.045, 4.178, 10.374], [3.55, 2.166, 11.641], [1.498, 8.148, 5.15], [10.365, 4.466, 8.738], [2.379, 9.35, 15.298], [6.758, 9.815, 5.52], [2.825, 8.132, 7.361], [5.788, 3.487, 9.619], [8.307, 6.558, 8.031], [2.994, 7.885, 5.754], [3.998, 8.183, 9.759], [2.912, 0.484, 9.737], [3.915, 3.712, 11.744], [8.932, 0.849, 6.57], [10.235, 8.33, 12.15], [9.318, 9.075, 5.252], [3.603, 5.219, 6.831], [0.397, 2.699, 6.823], [4.455, 2.186, 7.218], [5.073, 0.924, 6.381], [4.474, 4.221, 10.321], [0.587, 4.915, 11.379], [5.297, 2.321, 8.617], [10.45, 8.149, 7.36], [1.056, 3.74, 7.931], [3.846, 10.061, 11.862], [9.045, 8.014, 8.189], [8.076, 9.159, 7.612], [2.081, 5.619, 23.79], [3.86, 9.542, 14.719], [9.077, 5.619, 23.786], [9.11, 3.06, 18.489], [5.884, 3.462, 16.074], [3.692, 5.603, 19.53], [0.217, 1.671, 18.062], [7.389, 0.604, 19.725], [9.07, 2.809, 23.846], [2.076, 0.368, 23.796], [0.328, 1.66, 23.424], [0.332, 0.407, 21.84], [0.196, 1.492, 15.586], [9.083, 9.498, 22.326], [9.082, 0.37, 23.798], [0.327, 3.133, 22.038], [3.829, 6.908, 23.422], [5.673, 1.846, 19.877], [5.586, 4.585, 20.123], [5.578, 8.058, 23.849], [7.42, 5.734, 19.708], [5.574, 0.368, 23.782], [2.232, 8.594, 18.524], [7.336, 0.401, 21.84], [2.08, 4.246, 22.318], [9.127, 4.496, 20.217], [3.922, 7.393, 18.594], [9.026, 9.778, 20.214], [4.005, 6.471, 16.559], [5.604, 9.847, 20.204], [9.074, 4.244, 22.32], [7.315, 5.655, 21.84], [0.378, 5.691, 19.718], [3.886, 0.863, 19.768], [9.244, 6.85, 19.045], [5.572, 4.248, 22.322], [2.081, 2.811, 23.847], [2.84, 5.215, 15.348], [2.079, 8.061, 23.848], [5.577, 7.831, 16.606], [1.986, 9.728, 20.173], [3.848, 2.496, 18.279], [7.333, 8.379, 22.037], [2.084, 4.381, 20.166], [5.574, 5.616, 23.8], [3.814, 9.969, 18.298], [3.817, 0.399, 21.835], [2.469, 5.225, 17.829], [5.579, 9.49, 22.319], [5.571, 2.809, 23.847], [5.201, 3.768, 12.804], [3.83, 8.375, 22.029], [6.942, 9.262, 14.714], [3.824, 1.659, 23.416], [1.901, 3.03, 18.361], [3.826, 3.123, 22.021], [7.575, 4.504, 18.12], [7.328, 6.908, 23.424], [0.332, 8.379, 22.027], [0.333, 5.656, 21.835], [7.321, 3.129, 22.027], [0.188, 0.37, 19.71], [0.332, 6.912, 23.418], [2.08, 9.497, 22.32], [3.833, 5.652, 21.838], [5.557, 8.729, 18.432], [6.37, 0.825, 15.979], [0.21, 4.344, 18.197], [7.324, 1.662, 23.418], [9.084, 8.058, 23.85], [7.436, 2.002, 18.131], [9.124, 1.77, 20.039], [7.168, 6.741, 13.069], [1.993, 1.67, 19.866], [5.777, 3.262, 18.264], [7.641, 10.065, 16.211], [9.164, 0.373, 16.049], [0.925, 4.881, 16.066], [9.675, 7.807, 17.563], [9.448, 3.183, 16.246], [6.903, 7.176, 15.018], [4.315, 3.875, 14.81], [1.817, 7.037, 19.769], [8.172, 5.711, 15.498], [1.65, 0.14, 15.93], [5.269, 5.856, 15.037], [7.174, 9.898, 18.019], [4.89, 5.158, 17.853], [8.39, 8.272, 16.486], [0.247, 9.114, 18.194], [0.214, 6.661, 16.764], [7.774, 3.855, 15.394], [1.634, 2.956, 16.33], [5.314, 0.366, 14.394], [0.581, 4.193, 14.12], [6.413, 7.324, 19.474]]}, "structure_after_r2SCAN": {"cell_angstrom": [10.5, 10.5, 29.0], "elements": "Si Si O O O Si O Si Si O O Si O O Si O O O O O O Si O O Si Si Si Si O O O Si O O O O Si O Si O O O O O Si O O O Si O O Si O Si O O Si O O O Si O Si O O O O O Si O Si O O O O Hf O Hf O Hf O O Hf O Hf Hf O O Hf O O O Hf O Hf O Hf O O O Hf O Hf O Hf Hf O Hf O O O O O O O O O O O O Hf O O O O Hf Hf O O Hf O O O Hf Hf Hf O Hf O O Hf O O O O O Zr Ge O Zr Ge O Zr Zr O O O O O O O O O Zr O Zr O O", "tags": "011011000100011110110110101111011001110111111100100100111010000011000100212111112222122221121212211111221112212111212121221212121222212221112211111111111111111111111111", "positions_angstrom": [[5.265, 9.789, 6.206], [7.627, 5.709, 9.298], [1.157, 6.4, 13.384], [4.364, 3.748, 6.611], [8.633, 5.0, 10.371], [1.202, 4.897, 12.808], [2.082, 4.79, 7.262], [4.171, 7.804, 8.22], [0.012, 1.104, 6.933], [4.089, 1.597, 14.356], [4.382, 6.175, 7.939], [0.307, 8.926, 5.942], [2.952, 1.602, 7.416], [2.516, 7.806, 16.262], [9.191, 9.032, 11.189], [10.219, 1.363, 13.584], [7.612, 2.993, 13.35], [5.263, 8.869, 7.584], [9.952, 2.656, 11.039], [9.369, 0.134, 11.308], [6.665, 4.502, 8.732], [3.853, 8.442, 11.326], [1.797, 2.925, 9.177], [0.81, 10.486, 6.045], [10.288, 1.307, 11.969], [8.231, 9.89, 6.178], [1.203, 7.877, 12.757], [6.716, 7.398, 11.719], [5.181, 7.893, 12.043], [1.333, 0.814, 11.729], [0.596, 0.721, 8.431], [6.496, 2.506, 12.324], [2.788, 4.386, 12.562], [3.448, 6.298, 5.57], [4.139, 8.991, 5.28], [7.684, 8.696, 11.655], [2.851, 0.69, 11.286], [6.708, 2.872, 10.769], [2.056, 1.378, 8.749], [2.43, 7.797, 11.694], [9.381, 8.376, 9.721], [1.502, 8.877, 13.96], [6.733, 6.698, 10.238], [6.121, 0.97, 12.461], [10.02, 4.166, 10.362], [3.54, 2.11, 11.463], [1.498, 8.148, 5.15], [10.365, 4.466, 8.738], [2.465, 9.131, 15.247], [6.758, 9.815, 5.52], [2.825, 8.132, 7.361], [5.792, 3.488, 9.597], [8.307, 6.558, 8.031], [2.994, 7.885, 5.754], [4.035, 8.18, 9.756], [2.868, 0.399, 9.701], [3.904, 3.636, 11.678], [8.932, 0.849, 6.57], [10.308, 8.289, 12.096], [9.318, 9.075, 5.252], [3.603, 5.219, 6.831], [0.397, 2.699, 6.823], [4.455, 2.186, 7.218], [5.073, 0.924, 6.381], [4.501, 4.239, 10.313], [0.597, 4.919, 11.31], [5.297, 2.321, 8.617], [10.45, 8.149, 7.36], [1.056, 3.74, 7.931], [3.749, 9.991, 11.889], [9.045, 8.014, 8.189], [8.076, 9.159, 7.612], [1.981, 5.242, 23.587], [3.972, 9.305, 14.753], [8.977, 5.241, 23.584], [9.006, 2.7, 18.332], [5.694, 3.08, 15.993], [3.582, 5.266, 19.371], [0.146, 1.304, 17.895], [7.272, 0.239, 19.511], [8.97, 2.432, 23.643], [1.976, -0.009, 23.593], [0.228, 1.283, 23.221], [0.232, 0.029, 21.638], [0.185, 1.097, 15.548], [8.983, 9.12, 22.124], [8.982, -0.008, 23.595], [0.227, 2.756, 21.835], [3.729, 6.531, 23.219], [5.568, 1.474, 19.719], [5.483, 4.225, 19.951], [5.478, 7.681, 23.646], [7.337, 5.384, 19.533], [5.474, -0.009, 23.58], [2.133, 8.218, 18.336], [7.236, 0.024, 21.637], [1.98, 3.869, 22.116], [9.054, 4.123, 20.019], [3.831, 7.04, 18.423], [8.895, 9.403, 19.99], [3.905, 6.111, 16.398], [5.527, 9.467, 19.992], [8.974, 3.866, 22.118], [7.215, 5.278, 21.637], [0.3, 5.333, 19.49], [3.777, 0.475, 19.572], [9.126, 6.502, 18.935], [5.472, 3.871, 22.12], [1.981, 2.433, 23.644], [2.718, 4.877, 15.224], [1.979, 7.683, 23.645], [5.495, 7.408, 16.437], [1.914, 9.368, 19.975], [3.75, 2.094, 18.101], [7.233, 8.002, 21.834], [1.98, 4.004, 19.98], [5.474, 5.239, 23.598], [3.726, 9.587, 18.107], [3.717, 0.022, 21.632], [2.353, 4.862, 17.703], [5.48, 9.113, 22.116], [5.471, 2.431, 23.644], [5.168, 3.53, 12.754], [3.73, 7.998, 21.827], [6.832, 8.874, 14.627], [3.724, 1.282, 23.213], [1.825, 2.655, 18.211], [3.726, 2.746, 21.819], [7.462, 4.131, 17.972], [7.228, 6.531, 23.221], [0.232, 8.002, 21.824], [0.233, 5.279, 21.632], [7.221, 2.751, 21.825], [0.09, -0.012, 19.519], [0.232, 6.535, 23.215], [1.98, 9.119, 22.118], [3.733, 5.275, 21.636], [5.464, 8.356, 18.216], [6.782, 0.767, 15.375], [0.112, 3.952, 18.006], [7.224, 1.285, 23.215], [8.984, 7.681, 23.647], [7.322, 1.656, 17.934], [9.017, 1.384, 19.846], [7.115, 6.488, 12.963], [1.895, 1.303, 19.71], [5.657, 2.924, 18.148], [7.646, 9.753, 15.958], [9.286, -0.213, 15.933], [0.817, 4.547, 15.946], [9.568, 7.466, 17.466], [9.369, 2.714, 16.135], [6.841, 6.7, 14.942], [4.182, 3.498, 14.726], [1.742, 6.674, 19.611], [8.006, 5.15, 15.383], [1.734, -0.145, 15.989], [5.148, 5.457, 14.887], [6.965, 9.639, 17.678], [4.765, 4.8, 17.706], [8.286, 7.828, 16.373], [0.145, 8.772, 18.065], [0.219, 6.329, 16.817], [7.63, 3.242, 15.312], [1.582, 2.639, 16.154], [5.393, 0.057, 14.1], [0.474, 4.075, 13.97], [6.337, 6.966, 19.259]]}, "run_times": ["melt and quench of 2 cells with the learned potential PET-MAD, 64 runs (168 atoms): 2,061 to 4,903 s each on 4 vCPUs (AMD EPYC, Intel Xeon).", "r²SCAN relaxation, 128 runs (168 atoms): 101 to 600 s each on 16 vCPUs (AMD EPYC, Intel Xeon).", "HSE06 single point, 4 runs (168 atoms): 434 to 776 s each on 16 vCPUs (AMD EPYC, Intel Xeon)."]}